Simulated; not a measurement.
{"material": "amorphous Ge₂₅As₁₇Se₄₄Te₁₄", "nominal_atomic_percent": {"As": 17.0, "Ge": 25.0, "Se": 44.0, "Te": 14.0}, "how_its_cells_were_made": "A learned potential (a NEP) cooled 6 melts of about 100 atoms (starting temperature 1200 K) at 0.7 K/ps, under 0.3 GPa, and another, PET-MAD, annealed them. VASP, in r²SCAN+rVV10 without spin, then relaxed each glass's atoms and volume at 0 K. The melts were cooled under a load, which was chosen to bring six trial glasses near their measured densities. So fast a quench leaves more disorder than a real glass has, and the composition may really crystallise or unmix.", "cells": 6, "density": {"method": "The volume that VASP's r²SCAN+rVV10 gave after the learned potential's quench.", "known_error": "It was about 4% under the measured density in 32 chalcogenide glasses and films.", "g_per_cm3": 4.56}, "thermal_conductivity": {"method": "Calculated by the harmonic theory of Allen and Feldman, in r²SCAN+rVV10 without spin, by our plane-wave PAW DFT code. That relaxed each cell's atoms again at its volume, to 0.003 eV/Å, and found its force constants by perturbation theory, at 300 eV and Γ. They were interpolated to 4×4×4 wavevectors, with the long-ranged forces of the Born charges. A mode's diffusivity sums its couplings to the others by the heat flux, and we gave that sum's delta function a Gaussian's standard deviation of 0.37 to 0.4 meV, which is four spacings of the lower half of the modes. The modes have Bose–Einstein statistics, and the structure is frozen at every temperature. Anharmonicity, the long free paths of sound waves, any electrons' heat and a film's interfaces are left out.", "known_error": "It usually reads low, and it failed its check on changes. For about 35 chalcogenide glasses and films at room temperature, it gave a median of about 0.75 of the measured value, and 0.6 to 1.15 for eight in ten. Most bulk selenides read about 0.7, as did Ge₂Sb₂Te₅, the best-measured film, while one laboratory's films and two Te-rich glasses mostly read high. It followed the changes among bulk Ge–Ga–Se glasses, but among like tellurides it did worse than assuming none. Other temperatures are unchecked, and many such glasses soften or crystallise below 600 K.", "numerical_tests": "In tests on about ten chalcogenide cells, another k-point moved the value at 300 K by up to 4%, and the recommended 500 eV by about 1% at most. Leaving out the Born charges' forces lowered it by 2 to 6%. VASP's force constants, with our own sum, gave 7% more in one cell. Twice the atoms moved GeSe₂'s by −1 ± 3%.", "at_300_k_w_per_m_k": 0.144, "its_standard_error_over_the_cells": 0.003, "by_cell_at_300_k_w_per_m_k": {"1": 0.151, "2": 0.146, "3": 0.143, "4": 0.146, "5": 0.148, "6": 0.132}, "thermal_diffusivity_at_300_k_mm2_per_s": 0.112, "by_temperature_w_per_m_k": {"100 K": 0.131, "150 K": 0.138, "200 K": 0.142, "250 K": 0.143, "300 K": 0.144, "400 K": 0.145, "500 K": 0.146, "600 K": 0.146}}, "minimum_thermal_conductivity": {"method": "Cahill and Pohl's formula, for comparison, with the speeds of sound from Voigt's averages of VASP's r²SCAN+rVV10 elastic constants. For those a learned potential proposed how the ions follow a strain.", "known_error": "It reads high. For about 35 chalcogenides, the value at 300 K was a median 1.3 times the measured one, and 1.1 to 2.1 for eight in ten. Such cells' Young's moduli average about 14% under the measured ones, so the speeds are probably a little low.", "longitudinal_and_transverse_speeds_km_per_s": [2.29, 1.28], "at_300_k_w_per_m_k": 0.27, "at_high_temperature_w_per_m_k": 0.28}, "thermodynamics": {"method": "Our harmonic sums over the same r²SCAN+rVV10 modes of our DFT code, at constant volume.", "known_error": "They weren't checked against measurements. They leave out anharmonicity, expansion, the glass transition and the configurational entropy.", "heat_capacity_j_per_g_k": {"100 K": 0.207, "150 K": 0.247, "200 K": 0.267, "250 K": 0.277, "300 K": 0.283, "400 K": 0.29, "500 K": 0.293, "600 K": 0.295}, "vibrational_entropy_at_300_k_j_per_k_and_mole_of_atoms": 41.1, "zero_point_energy_mev_per_atom": 26.7}, "vibrations": {"method": "Our sums over the same harmonic r²SCAN+rVV10 modes and Allen–Feldman diffusivities of our DFT code, with the cells pooled. A participation ratio is 1 where all atoms share a mode's energy equally.", "known_error": "They weren't checked against measurements. In four cells of various glasses, VASP's wavenumbers agreed within about 5 cm⁻¹ (root mean square). So small a cell describes the lowest band poorly, and overstates a localised mode's participation ratio.", "columns": ["per cent of the modes", "their mean diffusivity in mm²/s", "per cent of the conductivity at 300 K", "their mean participation ratio at Γ", "per cent of the infrared intensity at Γ, by the Born charges of every cell"], "by_wavenumber_per_cm": {"0 to 20": [2.4, 0.482, 10.9, 0.36, 0.1], "20 to 40": [8.4, 0.294, 23.3, 0.44, 1.0], "40 to 60": [10.6, 0.212, 21.2, 0.43, 1.7], "60 to 80": [11.1, 0.161, 16.8, 0.44, 2.8], "80 to 100": [10.8, 0.118, 11.8, 0.44, 4.0], "100 to 120": [7.9, 0.083, 6.1, 0.37, 3.8], "120 to 140": [4.5, 0.046, 1.9, 0.23, 3.2], "140 to 160": [2.4, 0.016, 0.4, 0.11, 3.2], "160 to 180": [3.7, 0.018, 0.6, 0.11, 4.3], "180 to 200": [5.3, 0.019, 0.9, 0.12, 6.2], "200 to 220": [5.2, 0.018, 0.8, 0.11, 11.1], "220 to 240": [6.8, 0.022, 1.3, 0.12, 17.2], "240 to 260": [7.4, 0.03, 1.9, 0.15, 17.1], "260 to 280": [5.9, 0.027, 1.3, 0.14, 10.8], "280 to 300": [5.0, 0.018, 0.7, 0.11, 8.2], "300 to 320": [2.5, 0.012, 0.2, 0.08, 4.9], "320 to 340": [0.1, 0.0, 0.0, 0.02, 0.3]}}, "dielectric_response": {"method": "Perturbation theory in r²SCAN+rVV10 by our DFT code, on one shifted k-point, with the ions' part from the harmonic modes at Γ. One soft mode can dominate that part in a cell, so these are medians over every cell.", "known_error": "These weren't checked against measurements, and defect levels in a quenched cell's gap can inflate them. In 99 chalcogenide cells the electronic constant was a median 6% above that of a method in VASP, and the static one 9%. In cells 2, 3, 4 and 5, the program warned that the k-points may be too few for this response.", "electronic_dielectric_constant": 8.77, "static_dielectric_constant": 13.7, "mean_born_charges_e": {"As": 0.85, "Ge": 2.3, "Se": -1.4, "Te": -0.77}}, "run_times": ["r²SCAN+rVV10 relaxation, perturbation theory with a field and Allen–Feldman sums in our DFT code, 6 runs (97 to 103 atoms): 914 to 2,803 s each on 16 vCPUs (AMD EPYC)."]}